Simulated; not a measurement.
{"formula": "Sr(AsF6)2", "space_group": "Pm-3m", "property": "spin–orbit splittings at the band edges", "method": {"name": "r²SCAN with spin–orbit coupling", "program": "dft", "known_error": "In our tests on 11 semiconductors with no atom heavier than tellurium, r²SCAN's split-off energies were typically 5% under the measured ones (in Carrier and Wei, arXiv:cond-mat/0403409), while its gaps are usually too narrow, and its spin splittings have had only one test against measurement (Sakano et al., arXiv:1205.3005)."}, "notes": ["The bands, and so the gap, were made self-consistent with spin–orbit coupling, with no atom moved.", "The crystal has an inversion, which with time reversal keeps every level twofold, so no band's spins are split.", "The remaining notes are on the crystal's structure and ground state.", "The gap of a halide in r²SCAN is typically 25 to 35% too narrow, by our tests."], "values": {"r²SCAN_gap_without_the_coupling_eV": 5.78, "r²SCAN_gap_with_the_coupling_eV": 5.78, "valence_top_at": "Γ", "conduction_bottom_at": "Γ", "valence_spin_splitting_meV": 0, "valence_spin_splitting_coefficient_α_eV_Å": 0, "conduction_spin_splitting_meV": 0, "conduction_spin_splitting_coefficient_α_eV_Å": 0}, "structure": {"cell": {"a": 9.844}, "sites": [["Sr", "1a", 0, 0, 0], ["Sr", "3d", 0.5, 0, 0], ["As", "8g", 0.2521, 0.2521, 0.2521], ["F", "24m", 0.1288, 0.1288, 0.3034], ["F", "24m", 0.3639, 0.3639, 0.184]], "relaxed_in": "r²SCAN", "starting_structure": "a calculated one from the Materials Project"}, "ground_state": {"method": "r²SCAN", "program": "dft", "energy_above_hull_meV_per_atom": 93, "magnetic_order": "none"}, "notes_on_the_results": {"notes": ["Without the coupling, neither edge is a threefold level that lies clear of the other bands, so no split-off energy is given.", "The remaining notes are on the crystal's structure and ground state.", "The crystal lies 93 meV per atom above another structure of this formula, one built by analogy with a form of MnAs₂F₁₂, in space group I-42d."]}, "run_times": {"this_property": ["r²SCAN+SOC single point with band energies (60 atoms, 3×3×3 k-mesh, with a search for the band edges over many further k-points): 33 s on 16 vCPUs (AMD EPYC)."]}}